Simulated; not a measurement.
{"formula": "TaMo6", "space_group": "R-3", "property": "relaxed structure and formation energy", "method": {"name": "r²SCAN", "program": "dft", "known_error": "On alloys and other crystals with few anions or none in our tests, it missed measured formation enthalpies by 0.05 eV per atom and volumes by 1.5% on average. Its competing phases and elements may have used any of our builds. Put on one zero, their energies agreed within 0.13 meV per atom in nine of ten, but about one magnetic run in fifty ended in another state."}, "notes": ["A learned potential took the relaxation's first steps, and DFT finished it. No distortion of lower symmetry was looked for, except any that an order of spins or orbitals brings, so the crystal may be unstable against one.", "The values with spin–orbit coupling rest on a further run, with no atom moved. All the others leave it out.", "The hull is built from a list of measured and predicted phases of these elements, in the same method. Most of those were relaxed by a learned potential and then loosely by DFT, which in a few left the potential's cell as it was.", "In our tests the cohesive energies of 22 transition metals missed by 0.4 eV per atom on average, and a compound carries its elements' errors in proportion.", "The states at the Fermi level are averaged over about 0.1 eV.", "The formation energy is relative to bcc Ta and bcc Mo."], "structure": {"cell": {"a": 11.837, "c": 2.757}, "sites": [["Ta", "3a", 0, 0, 0], ["Mo", "18f", 0.0478, 0.2396, 0.665]], "relaxed_in": "r²SCAN", "before_relaxation": {"source": "a calculated one from the Alexandria database", "space_group": "R-3", "cell": {"a": 11.873, "c": 2.768}, "sites": [["Ta", "3a", 0, 0, 0], ["Mo", "18f", 0.0478, 0.2395, 0.6646]]}}, "values": {"formation_energy_eV_per_atom": -0.061, "energy_above_hull_meV_per_atom": 22, "cohesive_energy_eV_per_atom": 6.02, "band_gap_eV": 0.0, "states_at_fermi_level_per_eV_per_atom": 0.49, "unenhanced_sommerfeld_coefficient_mJ_per_K2_per_mol_of_atoms": 1.16, "density_g_per_cm3": 11.27, "volume_Å3_per_atom": 15.93, "magnetic_order": "none", "formation_energy_with_spin_orbit_eV_per_atom": -0.062, "band_gap_with_spin_orbit_eV": 0.0, "states_at_fermi_level_with_spin_orbit_per_eV_per_atom": 0.49, "dimensions_of_bonding": 3, "is_polar": false, "nearest_neighbours_Å": {"Mo–Mo": 2.72, "Ta–Ta": 2.76}, "neighbours": {"Ta": "2 Ta at 2.76 Å and 12 Mo (6 at 2.76 and 6 at 3.18 Å)", "Mo": "12 Mo (7 at 2.72 to 2.76 and 5 at 3.15 to 3.19 Å) and 2 Ta at 2.76 and 3.18 Å"}, "lowest_mixture_of_other_formulas": [{"formula": "Ta3Mo17", "space_group": "C2/m", "share_of_atoms": 0.918, "formation_energy_eV_per_atom": -0.086, "structure_is_from": "our own calculations"}, {"formula": "TaMo15", "space_group": "Pm-3m", "share_of_atoms": 0.082, "formation_energy_eV_per_atom": -0.037, "structure_is_by_analogy": true}], "energy_above_that_mixture_meV_per_atom": 22}, "notes_on_the_results": {"notes": ["Another structure of this formula, one from Alexandria in space group I4/mmm, lies 21 meV per atom below the crystal. That structure has a formation energy of −0.082 eV per atom and 15.9 Å³ per atom, and is listed with 7 atoms in its primitive cell. On its own mesh of k-points, that structure's gap is zero in r²SCAN.", "No lower state came from starting with parallel spins."]}, "run_times": {"relaxation_and_ground_state": ["The learned potential PET-MAD, first guess at the structure, which DFT may not use (7 atoms): 12 s on 4 vCPUs (AMD EPYC).", "r²SCAN single point, 5 runs (7 atoms): from 13 s (270 k-points, light settings) to 51 s (1,000 k-points) on 4 vCPUs (Intel Xeon), summing to 1.9 min.", "r²SCAN relaxation (7 atoms, 350 k-points, 6 steps): 10 s on 16 vCPUs (Intel Xeon).", "r²SCAN single point with band energies (7 atoms, 500 k-points, bands at 382 k-points): 12 s on 16 vCPUs (Intel Xeon).", "r²SCAN single point with density of states (7 atoms, 189 k-points, 1,512-point k-mesh for the density of states): 9 s on 16 vCPUs (Intel Xeon).", "r²SCAN+SOC single point with density of states (7 atoms, 189 k-points, 1,512-point k-mesh for the density of states): 32 s on 16 vCPUs (Intel Xeon).", "Together these used 25 vCPU-minutes."]}}